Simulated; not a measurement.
{"formula": "Hf2Pt9Ga", "space_group": "P4/mmm", "property": "optical response and colour of a metal", "method": {"name": "r²SCAN", "program": "dft", "known_error": "In our tests on 21 metals, its reflectance near 633 nm missed the measured one by 4 percentage points in the median, but by 19 to 28 in copper, TiN and AuAl₂, and in an earlier test by 38 in VN."}, "notes": ["The spectrum is that of independent particles, without local fields or spin–orbit coupling. The free electrons' damping isn't calculated, but taken as 0.1 eV. The transitions between bands are smeared by 0.1 eV, and their lifetimes, which would smooth peaks and dips, are left out.", "A reflectance is a flat surface's at normal incidence, and the colour is that of its mirror reflection in daylight. They and ε are means over polarisations. The film is free-standing and has that mean ε, and the sunlight is AM1.5G. The sphere is far smaller than the wavelength, and a value for a range is a mean over photon energy.", "The lowest plasmon is taken as the first energy at which ε₁ rises through zero with an ε₂ under 2, or under 5 if that zero is sharp. The strongest peak of energy loss can lie far higher. Over 8 eV ε₁ often grazes zero, so the plasmon can be many eV wide, and another zero could have counted. Its energy hasn't been tested against measurement."], "values": {"unscreened_plasma_energy_of_free_electrons_eV": 2.82, "least_unscreened_plasma_energy_over_polarisations_eV": 2.6, "polarisation_of_plasmon_and_onset": "across c", "lowest_plasmon_eV": 13.43, "interband_onset_eV": null, "reflectance_percent": {"450 nm": 59, "550 nm": 57, "633 nm": 58, "650 nm": 58}, "permittivity_at_633_nm": {"ε1": 15, "ε2": 34}, "interband_ε2": {"0.5 eV": 19, "0.75 eV": 25, "1 eV": 27, "1.25 eV": 19, "1.5 eV": 23, "2 eV": 34, "3 eV": 24, "5 eV": 11}, "colour_CIELAB": {"L*": 81, "a*": 1, "b*": -1, "C*": 1}, "sunlight_absorbed_by_an_opaque_piece_percent": 44, "daylight_through_a_10_nm_film_percent": 13, "width_of_hyperbolic_range_eV": 0.0, "absorption_of_a_small_sphere_in_water_um2_per_um3": {"400 to 700 nm": 8.1, "700 to 1350 nm": 2.5}, "mean_interband_ε2_from_800_to_2500_nm": 23}, "structure": {"cell": {"a": 3.982, "c": 11.891}, "sites": [["Hf", "2g", 0, 0, 0.3289], ["Pt", "1c", 0.5, 0.5, 0], ["Pt", "2e", 0, 0.5, 0.5], ["Pt", "2h", 0.5, 0.5, 0.3315], ["Pt", "4i", 0, 0.5, 0.1639], ["Ga", "1a", 0, 0, 0]], "relaxed_in": "r²SCAN", "starting_structure": "a calculated one from the Alexandria database"}, "ground_state": {"method": "r²SCAN", "program": "dft", "energy_above_hull_meV_per_atom": 0, "magnetic_order": "none"}, "notes_on_the_results": {"notes": ["The free electrons' plasma energy is 2.82 eV (2.9 across c and 2.6 along c). The plasmon is given for light polarised across c, where the crystal conducts best. That polarisation's ε₁ first rises through zero at 0.44 eV, but with an ε₂ of 26 that is too damped to count as a plasmon. The lowest zero that is sharp, or has little loss, is the plasmon at 13.43 eV.", "Up to 8 eV, the mean ε₂ of the transitions between bands has local peaks of 29 at 0.9 eV and 36 at 1.8 eV. For light polarised across c, the ε₂ of the transitions between bands is already over 1 at 0.3 eV, the lowest energy that is looked at, so no onset is given. A clear window, in which it stays under 1 just above the plasmon, is looked for only where the plasmon lies under 5 eV.", "The absorption of a small sphere of it in water has no strong, clear peak between 0.5 and 5 eV, but rises to 48 μm² per μm³ by 5 eV. The sphere's plasmon needs ε₁ near −3.5 and a small ε₂.", "From 2.73 eV to 3.05 eV, ε₁ is negative for one polarisation and positive for another, and that is the widest of several such stretches. But to count as hyperbolic it has to be larger in size than ε₂ in both, and no such range is 0.05 eV wide. Within that stretch it comes nearest at 2.83 eV, where ε is −1.1 + 28i across c and 1.0 + 25i along c."]}, "run_times": {"this_property": ["r²SCAN single point with independent-particle optics (12 atoms, 324 k-points, 162-point k-mesh for the optics, 226 bands, k·p interpolation between the k-points): 3.5 min on 4 vCPUs (AMD EPYC)."]}}